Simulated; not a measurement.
{"formula": "Ni2PdSn", "space_group": "Fm-3m", "property": "optical response and colour of a metal", "method": {"name": "r²SCAN", "program": "dft", "known_error": "In our tests on 21 metals, its reflectance near 633 nm missed the measured one by 4 percentage points in the median, but by 19 to 28 in copper, TiN and AuAl₂, and in an earlier test by 38 in VN."}, "notes": ["The spectrum is that of independent particles, without local fields or spin–orbit coupling. The free electrons' damping isn't calculated, but taken as 0.1 eV. The transitions between bands are smeared by 0.1 eV, and their lifetimes, which would smooth peaks and dips, are left out.", "A reflectance is a flat surface's at normal incidence, and the colour is that of its mirror reflection in daylight. They and ε are means over polarisations. The film is free-standing and has that mean ε, and the sunlight is AM1.5G. The sphere is far smaller than the wavelength, and a value for a range is a mean over photon energy.", "The lowest plasmon is taken as the first energy at which ε₁ rises through zero with an ε₂ under 2, or under 5 if that zero is sharp. The strongest peak of energy loss can lie far higher. Over 8 eV ε₁ often grazes zero, so the plasmon can be many eV wide, and another zero could have counted. Its energy hasn't been tested against measurement."], "structure": {"cell": {"a": 6.036}, "sites": [["Ni", "8c", 0.25, 0.25, 0.25], ["Pd", "4a", 0, 0, 0], ["Sn", "4b", 0.5, 0.5, 0.5]], "relaxed_in": "r²SCAN", "starting_structure": "a calculated one from the Alexandria database"}, "values": {"unscreened_plasma_energy_of_free_electrons_eV": 6.4, "lowest_plasmon_eV": 13.65, "interband_onset_eV": null, "reflectance_percent": {"450 nm": 46, "550 nm": 54, "633 nm": 59, "650 nm": 60}, "permittivity_at_633_nm": {"ε1": -6.6, "ε2": 14}, "interband_ε2": {"0.5 eV": 18, "0.75 eV": 19, "1 eV": 18, "1.25 eV": 17, "1.5 eV": 17, "2 eV": 13, "3 eV": 9.6, "5 eV": 7.1}, "plasmonic_quality_−ε1/ε2_at_633_nm": 0.46, "colour_CIELAB": {"L*": 78, "a*": 4, "b*": 9, "C*": 10}, "sunlight_absorbed_by_an_opaque_piece_percent": 37, "daylight_through_a_10_nm_film_percent": 36, "absorption_of_a_small_sphere_in_water_um2_per_um3": {"400 to 700 nm": 23, "700 to 1350 nm": 6.3}, "mean_interband_ε2_from_800_to_2500_nm": 18}, "ground_state": {"method": "r²SCAN", "program": "dft", "energy_above_hull_meV_per_atom": 87, "magnetic_order": "none"}, "notes_on_the_results": {"notes": ["The mean ε₁ first rises through zero at 3.48 eV, but with an ε₂ of 8.0 that is too damped to count as a plasmon. The lowest zero that is sharp, or has little loss, is the plasmon at 13.65 eV.", "Up to 8 eV, the mean ε₂ of the transitions between bands has a local peak of 9.5 at 6.0 eV. It is already over 1 at 0.3 eV, the lowest energy that is looked at, so no onset is given. A clear window, in which it stays under 1 just above the plasmon, is looked for only where the plasmon lies under 5 eV.", "Between 0.5 and 5 eV, a small sphere of it in water absorbs with its most prominent peak at 4.08 eV, where its cross-section for each volume is 53 μm² per μm³ and ε is −0.09 + 6.3i. The sphere's plasmon needs ε₁ near −3.5 and a small ε₂."]}, "run_times": {"this_property": ["r²SCAN single point with independent-particle optics (4 atoms, 10×10×10 k-mesh, 69 bands, k·p interpolation between the k-points): 40 s on 4 vCPUs (Intel Xeon)."]}}